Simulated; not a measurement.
{"formula": "LiGdF4", "space_group": "I4_1/a", "property": "the electronic and static permittivities, Born charges and optical vibrations at Γ", "method": {"name": "the dielectric response, starting from the crystal as relaxed in r²SCAN+D4", "program": "our DFT code", "run_in": "r²SCAN+D4, with HSE06's ε∞", "as_run": ["Our DFT code calculated the vibrations at Γ and the Born charges in r²SCAN+D4, from the forces and the Berry phases with atoms moved, for the relaxed crystal, in its magnetic order. Perturbation theory here doesn't take that functional with spin, so the electronic permittivity is HSE06's, on the same structure. In our tests HSE06's electronic permittivity was 5% below the measured one in MnO, and 7 to 25% below PBEsol+U's in four oxides."], "by_quantity": ["birefringence: HSE06, on the structure from r²SCAN+D4, of the electrons alone, at long wavelengths; in size", "electronic permittivity: HSE06, on the structure from r²SCAN+D4", "refractive index: HSE06, on the structure from r²SCAN+D4, of the electrons alone, at long wavelengths"], "in_general": "Perturbation theory gives the electronic permittivity and, except in most magnets, the Born charges. Where it can't take the ground state's functional, another stands in. Harmonic vibrations give the ions' part. Against measurements, r²SCAN's electronic permittivity was typically 5% off (HSE06's 2%), at worst 31% high or 66% low, and the top frequency 3%. Across 120 crystals, r²SCAN's static permittivity was typically 4% off below 20, and 21% above. Our DFT code gives the electrons' response and force constants. A repeat uses VASP. Our own scripts take slopes where runs give only forces or Berry phases, impose symmetry and sum rules, find the modes, and apply Gonze and Lee's formulas."}, "notes": ["Our DFT code calculated the vibrations at Γ and the Born charges in r²SCAN+D4, from the forces and the Berry phases with atoms moved, for the relaxed crystal, in its magnetic order. Perturbation theory here doesn't take that functional with spin, so the electronic permittivity is HSE06's, on the same structure. In our tests HSE06's electronic permittivity was 5% below the measured one in MnO, and 7 to 25% below PBEsol+U's in four oxides."], "structure": {"origin_choice": 2, "cell": {"a": 5.192, "c": 10.946}, "sites": [["Li", "4a", 0, 0.25, 0.125], ["Gd", "4b", 0, 0.25, 0.625], ["F", "16f", 0.1601, 0.0276, 0.7945]], "relaxed_in": "r²SCAN+D4", "starting_structure": "a calculated one, made by putting other elements into a structure from the Materials Project or the Crystallography Open Database and relaxing it with the learned potential PET-OMat"}, "values": {"electronic_permittivity": "2.23 (in HSE06, on the structure from r²SCAN+D4)", "static_permittivity": 7.9, "refractive_index": "1.495 (in HSE06, on the structure from r²SCAN+D4)", "birefringence": "0.034 (in HSE06, on the structure from r²SCAN+D4)", "lowest_optical_vibration_at_Γ_in_cm⁻¹": "119 (in r²SCAN+D4)", "highest_vibration_at_Γ_without_the_longitudinal_shift_in_cm⁻¹": "471 (in r²SCAN+D4)", "highest_vibration_at_Γ_with_the_longitudinal_shift_in_cm⁻¹": 580}, "notes_on_the_results": {"notes": ["Electronic permittivity ε∞, with the ions held: 2.20 in the plane of a and b and 2.30 along c, with a mean of 2.23. Well below the gap and above the vibrations, the mean gives a refractive index of 1.495, and the birefringence is 0.034, with the higher index for a field along c.", "Born charges in e, as means over directions: Li +1.11, Gd +3.67, F −1.19 (principal values −1.66, −1.19 and −0.74).", "Static permittivity, with the ions free and the cell held: 7.95 in the plane of a and b and 7.92 along c, with a mean of 7.94. Of the 5.71 that the ions add to the mean, 1.96 comes from the vibration at 128 cm⁻¹ (kinetic energy 90% F), 0.98 from that at 194 cm⁻¹ (85% F and 12% Gd) and 0.92 from that at 276 cm⁻¹ (75% F and 19% Gd). The polar vibrations' mean frequency, weighted by what each adds and taken over inverse squares, is 181 cm⁻¹.", "Optical vibrations at Γ, without the longitudinal shift, run from 119 to 471 cm⁻¹, and number 33. The lowest one's kinetic energy is 69% Gd and 30% F, and the highest one's 73% Li and 27% F. With the field that a long polar wave brings, the highest frequency in any direction is 580 cm⁻¹, and that vibration's kinetic energy is 61% Li and 35% F.", "For comparison, the crystal was relaxed again and calculated wholly in PBEsol, without dispersion forces. Its volume there is 0.1% larger. That gives a mean electronic permittivity of 2.47 and a static one of 8.70, with the lowest vibration at 119 cm⁻¹."]}, "run_times": {"this_calculation": ["Our DFT code, r²SCAN+D4 finite-difference Γ-point phonons with their ground state (12 atoms, 75 k-points, spin-polarised): 8.0 min on 16 vCPUs (AMD EPYC).", "Our DFT code, r²SCAN+D4 single point with Berry-phase polarisation, 3 runs (12 atoms, 5×5×5 k-mesh, spin-polarised): 67 s to 1.8 min each on 4 vCPUs (Intel Xeon), summing to 4.7 min.", "Our DFT code, r²SCAN+D4 single point with Berry-phase polarisation, 8 runs (12 atoms, 5×5×5 k-mesh, spin-polarised): 23 to 41 s each on 16 vCPUs, summing to 3.9 min.", "Our DFT code, HSE06 single point (12 atoms, 16 k-points, spin-polarised): 10 s on 16 vCPUs (AMD EPYC).", "Our DFT code, HSE06 DFPT permittivity and Born charges with their ground state (12 atoms, 16 k-points, spin-polarised): 1.8 min on 16 vCPUs (AMD EPYC).", "Our DFT code, PBEsol single point, 2 runs (12 atoms, spin-polarised): 11 s (75 k-points) and 19 s (245 k-points) on 4 vCPUs (Intel Xeon).", "Our DFT code, PBEsol relaxation (12 atoms, 75 k-points, spin-polarised, 7 steps): 22 s on 4 vCPUs (Intel Xeon).", "Our DFT code, PBEsol single point with band energies (12 atoms, 245 k-points, bands at 82 k-points, spin-polarised): 9 s on 16 vCPUs (AMD EPYC).", "Our DFT code, PBEsol single point with band energies (12 atoms, 245 k-points, bands at 26 k-points, spin-polarised): 13 s on 4 vCPUs (AMD EPYC).", "Our DFT code, PBEsol DFPT Γ-point phonons, permittivity and Born charges with their ground state (12 atoms, 75 k-points, spin-polarised): 2.3 min on 16 vCPUs (Intel Xeon).", "Together these used 4.8 vCPU-hours."]}}